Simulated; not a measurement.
{"formula": "RbBiCoCl6", "space_group": "C2", "property": "band gap", "method": {"name": "HSE06, without phonons or spin–orbit coupling, but for the values that name the coupling", "program": "dft", "known_error": "In our tests on 44 magnetic insulators of 3d metals, HSE06 missed the measured gap, mostly an edge of absorption, by 0.7 eV on average, and was usually too wide."}, "notes": ["HSE06's band edges were sought on its k-mesh, at points where the ground state's bands lie at or near their edges, and where its own levels pointed to a narrower gap. So a place that symmetry doesn't fix is usually taken from those bands, and is only rough.", "Excitations within a partly filled d shell can absorb light far below this gap.", "That is with the moments along c, and is only an estimate, since a magnet's band edges may be other states in the two methods.", "Coordinates of k are in the reciprocal axes of the conventional cell.", "The remaining notes are on the crystal's structure and ground state.", "The crystal's structure is within 0.1 Å of space group P312.", "r²SCAN+U+rVV10 can choose the wrong magnetic order, or give one to a crystal that really has none.", "With a U, an order of the d orbitals can distort a crystal far more than it really does."], "caution": "The crystal's structure or ground state is in some doubt; see the notes after the results.", "structure": {"cell": {"a": 6.706, "b": 11.704, "c": 7.041, "beta": 90.07}, "sites": [["Rb", "2a", 0, 0, 0], ["Bi", "2b", 0, 0.3338, 0.5], ["Co", "2b", 0, 0.6665, 0.5], ["Cl", "4c", 0.1251, 0.5141, 0.7111], ["Cl", "4c", 0.162, 0.8081, 0.708], ["Cl", "4c", 0.2049, 0.1775, 0.7079]], "relaxed_in": "r²SCAN+U+rVV10 (U = 2.3 eV on Co)", "starting_structure": "a calculated one from the Alexandria database"}, "values": {"band_gap_eV": 4.09, "gap_type": "direct", "valence_top_at": "near k = (0.14, 0.01, −0.49)", "conduction_bottom_at": "near k = (0.14, 0.01, −0.49)", "least_direct_gap_eV": 4.09, "band_gap_with_spin_orbit_eV": 3.93, "sizes_of_the_largest_moments_within_atomic_spheres_μB": {"Co": 2.7}}, "ground_state": {"method": "r²SCAN+U+rVV10", "program": "dft", "energy_above_hull_meV_per_atom": 40, "band_gap_eV": 3.15, "band_gap_with_spin_orbit_eV": 2.99, "magnetic_order": "ferromagnetic", "kind_of_order_is_decided_in_this_method": false}, "notes_on_the_results": {"notes": ["Both edges belong to the minority spin.", "The conduction bands are as low at Γ, to within 0.01 eV.", "The gap with spin–orbit coupling is HSE06's, less the 0.16 eV that the coupling takes from the gap in r²SCAN+U+rVV10 on this structure.", "The remaining notes are on the crystal's structure and ground state.", "The crystal's relaxation began in space group P312 with 9 atoms in the primitive cell, and didn't keep that symmetry.", "The magnetic order is undecided, since the lowest states are too close to rank with confidence."]}, "run_times": {"this_property": ["HSE06 single point with band energies (9 atoms, 3×3×3 k-mesh, bands at 6 k-points, spin-polarised): 65 s on 16 vCPUs (Intel Xeon)."]}}